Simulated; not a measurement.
{"formula": "WO2(SeO3)", "space_group": "Cc", "property": "relaxed structure and formation energy", "method": {"name": "r²SCAN", "program": "our DFT code", "known_error": "On oxides and halides in our tests, it missed measured formation enthalpies by 0.07 eV per atom and volumes by 1% on average. Its competing phases and elements may have used any of our builds. Put on one zero, their energies agreed within 0.13 meV per atom in nine of ten, but about one magnetic run in fifty ended in another state."}, "notes": ["A learned potential took the relaxation's first steps, and DFT finished it. No distortion of lower symmetry was looked for, except any that an order of spins or orbitals brings, so the crystal may be unstable against one.", "The values with spin–orbit coupling rest on a further run, with no atom moved. All the others leave it out. In our tests on six compounds, our DFT code and VASP differed by 0.01 eV per atom on average in the coupling's effect on the formation energy.", "The hull is built from a list of measured and predicted phases of these elements, in the same method. Most of those were relaxed by a learned potential and then loosely by DFT, which in a few left the potential's cell as it was.", "In our tests the cohesive energies of 22 transition metals missed by 0.4 eV per atom on average, and a compound carries its elements' errors in proportion.", "A label such as O1 counts that element's sites, in the structure's order.", "The formation energy is relative to bcc W, trigonal Se and O₂ molecules.", "Our list of phases has no other structure of this formula, so none was compared.", "The gap in r²SCAN is typically 20 to 30% too narrow, by our tests."], "values": {"formation_energy_eV_per_atom": -1.579, "energy_above_hull_meV_per_atom": 45, "cohesive_energy_eV_per_atom": 5.11, "band_gap_eV": 2.78, "gap_is_direct": false, "least_direct_gap_eV": 2.82, "density_g_per_cm3": 5.83, "volume_Å3_per_atom": 13.95, "magnetic_order": "none", "formation_energy_with_spin_orbit_eV_per_atom": -1.569, "band_gap_with_spin_orbit_eV": 2.75, "least_direct_gap_with_spin_orbit_eV": 2.79, "dimensions_of_bonding": 3, "is_polar": true, "nearest_neighbours_Å": {"Se–O": 1.65, "W–O": 1.7}, "neighbours": {"W": "6 O (5 at 1.70 to 1.96 and 1 at 2.24 Å) [WO₆ octahedron, uneven bonds, angles 81 to 98°]", "Se": "3 O (1 at 1.65 and 2 at 1.76 Å) [SeO₃ trigonal pyramid]", "O1 and O4": "1 Se at 1.76 Å and 1 W at 1.95 to 1.96 Å (Se–O–W 132 to 144°)", "O2": "1 W at 1.70 Å", "O3": "1 Se at 1.65 Å and 1 W at 2.24 Å (Se–O–W 161°)", "O5": "2 W at 1.86 and 1.95 Å (146° apart)"}, "shortest_distances_of_other_pairs_Å": {"W–W": 3.65}, "lowest_mixture_of_other_formulas": [{"formula": "WO3", "space_group": "Pbcn", "share_of_atoms": 0.571, "formation_energy_eV_per_atom": -2.313, "structure_is_from": "the Materials Project"}, {"formula": "SeO2", "space_group": "P4_2/mbc", "share_of_atoms": 0.429, "formation_energy_eV_per_atom": -0.705, "structure_is_from": "the Materials Project"}], "energy_above_that_mixture_meV_per_atom": 45}, "structure": {"cell": {"a": 8.623, "b": 6.612, "c": 7.29, "beta": 110}, "sites": [["W", "4a", 0, 0.0064, 0], ["Se", "4a", 0.0294, 0.4428, 0.2886], ["O", "4a", 0.0097, 0.2861, 0.087], ["O", "4a", 0.2076, 0.0254, 0.577], ["O", "4a", 0.229, 0.4341, 0.4119], ["O", "4a", 0.4479, 0.2241, 0.9196], ["O", "4a", 0.4664, 0.4268, 0.2411]], "relaxed_in": "r²SCAN", "before_relaxation": {"source": "a calculated one from the Alexandria database", "space_group": "Cc", "cell": {"a": 8.788, "b": 6.781, "c": 7.434, "beta": 111.21}, "sites": [["W", "4a", 0, 0.004, 0], ["Se", "4a", 0.0299, 0.4404, 0.2771], ["O", "4a", 0.0074, 0.2875, 0.074], ["O", "4a", 0.2114, 0.0192, 0.5821], ["O", "4a", 0.2328, 0.4417, 0.3979], ["O", "4a", 0.4563, 0.224, 0.9143], ["O", "4a", 0.4697, 0.4282, 0.2358]]}}, "notes_on_the_results": {"notes": ["Through its 6 O, W shares corners with 2 W (W–O–W 146°) and 3 Se. Through its 3 O, Se shares corners with 3 W.", "No moments survive from a start with parallel spins.", "The band gap is indirect, from a point near k = (0.3, 0.47, −0.02) to the zone-boundary point k = (1, 0, 0). The least direct gap lies at the zone-boundary point k = (0.5, 0.5, 0). Here k is in the reciprocal axes of the conventional cell."]}, "run_times": {"relaxation_and_ground_state": ["The learned potential PET-MAD, first guess at the structure, which DFT may not use (14 atoms): 17 s on 4 vCPUs (AMD EPYC).", "Our DFT code, r²SCAN single point, 3 runs (14 atoms): from 8 s (36 k-points) to 28 s (196 k-points) on 4 vCPUs (AMD EPYC), summing to 56 s.", "Our DFT code, r²SCAN relaxation (14 atoms, 48 k-points, 9 steps): 33 s on 4 vCPUs (AMD EPYC).", "Our DFT code, r²SCAN single point with band energies (14 atoms, 48 k-points, bands at 108 k-points): 12 s on 16 vCPUs (AMD EPYC).", "Our DFT code, r²SCAN single point with band energies, 3 runs (14 atoms, 48 k-points): from 12 s to 16 s (both of those: bands at 15 k-points) on 4 vCPUs (AMD EPYC), summing to 44 s.", "Our DFT code, r²SCAN+SOC single point with band energies (14 atoms, 36 k-points, bands at 11 k-points): 13 s on 16 vCPUs (AMD EPYC).", "Together these used 17 vCPU-minutes."]}}